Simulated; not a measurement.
{"formula": "K3As", "space_group": "P6_3/mmc", "property": "orbital make-up of the electronic states", "method": {"name": "r²SCAN+rVV10, with Löwdin's projections of the states", "program": "our DFT code", "known_error": "In our tests on 61 crystals, our DFT code and VASP agreed within 0.05 eV on a centre and 1 point on a share nine times in ten, but another choice of orbitals often changes a share by 10 to 60% of itself, and typically moves a centre by 0.1 eV, or by 0.3 for an early metal's d and 0.7 for a metal's p."}, "notes": ["Our DFT code projects the states on free atoms' orbitals, made orthogonal by Löwdin's method, and our own script averages over energy, so counts and shares are approximate.", "A shell's centre is the mean energy of the middle 80% of its filled states, over all its element's atoms, and its marks are the means around their 10% and 90% points. Its count includes its share of the bonds, so a formally empty shell has one too.", "Energies are from the valence-band top, and states are counted down to −17 eV. A shell may have gaps between its marks, so its centre is a mean and needn't be a level. Weight in a distant band can pull a mark far out, and the centre too.", "The shares of the highest filled and the lowest empty state are means over any states that are degenerate with them. Those within 0.3 eV can differ, since a flatter band nearby can outweigh that state."], "caution": "Some of these results are doubtful; see the notes after them.", "structure": {"cell": {"a": 5.748, "c": 10.164}, "sites": [["K", "2b", 0, 0, 0.25], ["K", "4f", "1/3", "2/3", 0.5816], ["As", "2c", "1/3", "2/3", 0.25]], "relaxed_in": "r²SCAN+rVV10", "starting_structure": "a measured one from the Crystallography Open Database"}, "values": {"filled_shells": {"K 3p": {"electrons_per_atom": 6.0, "centre_eV": -14.75, "lower_mark_eV": -15.0, "upper_mark_eV": -14.4}, "As 4s": {"electrons_per_atom": 1.8, "centre_eV": -8.45, "lower_mark_eV": -8.5, "upper_mark_eV": -8.4}, "As 4p": {"electrons_per_atom": 4.8, "centre_eV": -0.34, "lower_mark_eV": -0.9, "upper_mark_eV": -0.1}}, "shares_within_0.3_eV_of_the_valence_band_top_percent": {"As 4p": 90, "the rest": 10}, "shares_within_0.3_eV_of_the_conduction_band_bottom_percent": {"As 4s": 16, "As 4p": 14, "the rest": 70}, "shares_of_the_highest_filled_state_percent": {"As 4p": 94, "the rest": 6}, "shares_of_the_lowest_empty_state_percent": {"As 4s": 20, "the rest": 80}}, "ground_state": {"method": "r²SCAN+rVV10", "program": "our DFT code", "energy_above_hull_meV_per_atom": 0, "magnetic_order": "none"}, "notes_on_the_results": {"notes": ["The highest energy at which K 3p holds most of the states is −14.37 eV, and the next band begins 5.75 eV above that.", "The rest of the states lies in shells that aren't named, such as most elements' outer s, or in no orbital, as between the atoms. At the conduction-band bottom it is so large that the named shells are a poor description. Most metals' empty p shells aren't projected on, so their neighbours' counts and shares take in part of that weight.", "The remaining notes are on the crystal's structure and ground state.", "At its size, the gap in r²SCAN+rVV10 is typically 20 to 40% too narrow, by our tests, and can be under half the real one."]}, "run_times": {"this_property": ["Our DFT code, r²SCAN+rVV10 single point with density of states (8 atoms, 108 k-points, 726-point k-mesh for the density of states): 9 s on 16 vCPUs (AMD EPYC)."]}}